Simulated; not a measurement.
{"material": "amorphous SiO₂/largely crystalline HfO₂ with an oxide layer of 50% Mg and 50% Ti", "family": "dipole layers between amorphous silica and largely crystalline hafnia", "design": {"dopant": "Mg", "codopant": "Ti", "share": 50}, "added_cations_1e14_per_cm2": {"Mg": 3.63, "Ti": 3.63}, "method": "Learned potentials made this structure. NEP89 quenched the two films, and PET-MAD relaxed them, and then, with every mass set to 25 u, melted the middle of the stack at 5000 K, held it at 3200 K for 4.5 ps, cooled it to 1400 K in 9 ps and then to 100 K, and relaxed it. r²SCAN at 500 eV (PAW, Γ point, dipole correction) then relaxed it for up to 12 steps, towards 0.12 eV/Å. Atoms tagged 0 stayed where the potentials put them, and those tagged 2 moved as one body. The undoped stacks' and crystalline oxides' values were calculated beforehand in the DFT code, with the same PAW files. A threshold shift is the vacuum step of a blank, which is the same stack with a layer of HfO₂, less this stack's.", "check_against_measurements": "This method missed its check: for six elements, differences between mean shifts were 0.32 V off, where 0.25 was allowed and predicting no change gives 0.44. That supports a large change's direction, and not its size. The other quantities are unchecked. Measured with Ti alone, in other stacks: about +0.25 V for 1 nm of its oxide (Maeng et al., Applied Physics Letters 96, 082905, 2010).", "limits": "There is no silicon channel, gate metal or fixed charge, and the layer was put at the interface by hand. The potentials have no explicit long-range electrostatics. PET-MAD's energies favour large dipoles more than r²SCAN's do, so it probably exaggerates differences between layers. The slab's free faces can set its gap. The melt's height is fixed by an assumed volume for each oxide, which the added thickness mostly repeats.", "note": "This is one small glass. Its step scatters from glass to glass by 0.6 to 1.2 V, depending on the layer, so only the mean of many is a prediction. A state's shares are as the DFT code divides it among the atoms, and another division would give other shares.", "zero_of_the_shifts": "The blank only adds HfO₂ to HfO₂, which should shift nothing, yet its vacuum step lies 0.26 ± 0.05 V from that of the stack with no layer, for an unknown cause. So the zero of these shifts is unsure by about that much, and those from the blank were mostly more negative than the measured ones. This layer's mean shift is negative from the blank and positive from the stack with no layer, so the calculation doesn't show which way it moves a threshold.", "threshold_shift_of_all_cells_V": {"mean": -0.203, "standard_error": 0.084, "cells": 128, "mean_from_the_stack_with_no_layer": 0.062}, "r2SCAN": {"vacuum_step_hafnia_less_silica_eV": -2.168, "slab_gap_eV": 3.036, "highest_filled_state_shares": {"O": 0.95, "Si": 0.01, "Hf": 0.02, "Mg": 0.01, "Ti": 0.01}, "lowest_empty_state_shares": {"O": 0.2, "Si": 0.0, "Hf": 0.04, "Mg": 0.0, "Ti": 0.77}, "threshold_shift_V": 0.873, "largest_force_left_eV_per_angstrom": 0.113, "dopants": {"Mg": {"effective_coordination_number": 3.99, "oxygen_bond_angstrom": 1.997, "share_of_its_oxygens_on_Si": 0.55, "share_of_its_oxygens_on_Hf": 0.45}, "Ti": {"effective_coordination_number": 4.26, "oxygen_bond_angstrom": 1.862, "share_of_its_oxygens_on_Si": 0.22, "share_of_its_oxygens_on_Hf": 0.72}}, "Si_O_Si_bridges": 43, "oxygens_on_one_Si": 10, "O_O_bonds": 0}, "structure_from_the_learned_potentials": {"cell_angstrom": [10.5, 10.5, 28.0], "elements": "O O Si O O O O Si O O O Si O O O Si O Si Si O O O O O O O Si O Si Si O O O Si O O Si O Si O Si O O O O Si O O Si O Si O O O O Si O O Si O O Si Si O O Si Si O Si Si O O O O Hf O O O O O O O O O Hf Hf O Hf Hf O O Hf O Hf O O O Hf O Hf Hf O O O O O O Hf Hf O O O Hf Hf O O Hf O Hf O O Hf O O O Hf O O O O Hf Hf O Hf O O O Hf O O O O Hf Hf O Mg Mg Mg Ti Ti O O O O Ti O Ti O O Mg O O O O", "tags": "10001001100001100100101100100110101011111001100111110011100001001111001122121112221222121112211211212121222122111212121122221221111222112111212111111111111111111111", "positions_angstrom": [[6.525, 8.964, 9.731], [10.329, 9.98, 5.278], [3.38, 1.358, 5.982], [6.757, 5.049, 8.175], [0.687, 9.234, 9.773], [6.169, 8.656, 5.478], [4.841, 9.188, 7.661], [3.836, 8.742, 11.673], [2.802, 1.545, 12.857], [3.032, 5.545, 5.053], [8.821, 7.913, 5.354], [7.364, 7.682, 6.022], [7.902, 3.769, 6.206], [8.855, 7.416, 9.782], [3.177, 1.897, 10.2], [0.332, 0.782, 6.097], [10.494, 8.426, 7.387], [4.22, 2.017, 8.978], [10.331, 9.633, 8.476], [9.469, 2.91, 8.203], [9.286, 2.422, 10.934], [4.723, 3.605, 8.803], [5.684, 5.16, 10.772], [5.341, 0.839, 9.219], [10.488, 4.592, 6.498], [1.016, 7.548, 5.088], [8.746, 3.261, 9.647], [3.54, 8.05, 5.716], [9.413, 3.357, 6.642], [4.247, 5.621, 11.601], [9.828, 8.83, 15.049], [0.295, 0.471, 7.7], [1.465, 3.426, 11.327], [10.304, 8.426, 5.756], [4.399, 7.224, 11.873], [1.853, 0.997, 5.661], [0.908, 9.59, 11.34], [8.898, 4.837, 10.009], [2.126, 1.929, 11.442], [8.678, 5.7, 14.56], [1.502, 4.851, 10.536], [9.912, 2.078, 5.774], [6.963, 6.157, 5.718], [7.127, 3.066, 9.684], [1.024, 4.622, 9.003], [3.625, 4.202, 5.82], [1.872, 6.428, 7.219], [2.229, 8.826, 11.899], [7.889, 8.466, 9.03], [4.011, 9.217, 10.13], [6.065, 4.266, 9.42], [8.782, 1.372, 13.449], [3.558, 1.579, 7.588], [3.666, 2.724, 5.13], [9.954, 3.756, 13.154], [5.191, 9.71, 9.16], [4.553, 9.807, 12.662], [4.324, 0.111, 5.514], [2.386, 6.914, 5.735], [5.187, 4.408, 6.187], [7.48, 7.823, 7.621], [9.348, 6.207, 10.738], [4.714, 9.126, 6.059], [2.556, 3.998, 7.043], [8.644, 6.466, 12.15], [8.882, 2.692, 12.503], [9.937, 4.676, 14.478], [3.003, 5.438, 10.57], [6.7, 4.818, 6.564], [1.29, 4.928, 7.455], [6.214, 0.248, 14.917], [8.769, 9.814, 8.843], [6.465, 5.796, 22.882], [1.214, 8.55, 21.122], [2.729, 3.517, 17.593], [1.206, 5.822, 20.93], [3.219, 7.226, 18.363], [2.894, 4.525, 15.637], [3.18, 10.255, 15.18], [4.718, 8.551, 21.11], [4.717, 0.576, 20.925], [6.465, 0.545, 22.878], [8.155, 4.907, 17.399], [2.962, 5.797, 22.876], [9.967, 9.669, 21.419], [8.213, 1.832, 22.515], [6.25, 4.504, 19.308], [8.213, 7.081, 22.512], [1.345, 0.651, 18.782], [3.152, 1.746, 18.579], [10.049, 3.742, 15.782], [4.714, 1.834, 22.509], [4.713, 3.3, 21.12], [4.692, 0.38, 18.834], [6.776, 3.532, 15.546], [9.964, 8.234, 22.947], [6.028, 5.654, 14.224], [8.03, 0.615, 18.79], [6.462, 8.237, 22.934], [4.97, 6.166, 18.823], [4.714, 7.086, 22.504], [8.521, 7.32, 17.022], [6.462, 2.986, 22.943], [6.207, 1.6, 18.25], [1.21, 3.297, 21.119], [9.962, 5.792, 22.882], [8.22, 8.546, 21.122], [9.905, 8.749, 17.031], [9.96, 4.416, 21.412], [9.961, 2.984, 22.94], [6.595, 7.183, 19.019], [9.96, 4.759, 19.246], [8.42, 6.345, 18.85], [2.961, 4.418, 21.412], [9.929, 10.277, 19.11], [2.968, 8.236, 22.933], [4.782, 4.143, 14.779], [9.968, 0.544, 22.891], [2.887, 8.862, 16.619], [3.029, 4.703, 19.191], [2.962, 2.986, 22.939], [2.967, 9.669, 21.408], [8.22, 0.57, 20.934], [4.716, 5.821, 20.926], [10.146, 7.46, 18.98], [1.213, 1.833, 22.511], [2.969, 0.545, 22.876], [5.53, 5.53, 16.97], [4.064, 4.714, 12.895], [6.478, 9.918, 19.375], [6.499, 3.478, 17.522], [6.464, 4.418, 21.414], [8.211, 3.293, 21.119], [1.211, 7.083, 22.511], [0.834, 2.486, 17.946], [4.766, 9.586, 17.244], [8.212, 5.821, 20.93], [1.381, 6.39, 18.806], [4.552, 3.181, 16.874], [2.901, 9.847, 19.289], [1.21, 0.574, 20.93], [1.219, 10.01, 17.148], [6.471, 9.669, 21.408], [7.139, 6.15, 15.825], [6.51, 8.029, 15.483], [9.71, 10.271, 13.776], [6.919, 2.016, 14.228], [9.816, 7.413, 13.532], [6.431, 9.606, 16.208], [9.86, 3.703, 17.629], [1.195, 5.054, 17.339], [8.133, 10.047, 17.07], [1.011, 0.731, 11.332], [0.453, 6.008, 11.057], [4.065, 0.63, 13.856], [0.616, 5.858, 14.33], [1.884, 6.085, 15.671], [1.134, 7.492, 16.88], [10.236, 9.098, 12.345], [7.203, 5.272, 12.733], [7.42, 3.344, 12.689], [8.567, 2.449, 18.034], [4.933, 2.286, 14.073], [3.09, 7.341, 15.318]]}, "structure_after_r2SCAN": {"cell_angstrom": [10.5, 10.5, 28.0], "elements": "O O Si O O O O Si O O O Si O O O Si O Si Si O O O O O O O Si O Si Si O O O Si O O Si O Si O Si O O O O Si O O Si O Si O O O O Si O O Si O O Si Si O O Si Si O Si Si O O O O Hf O O O O O O O O O Hf Hf O Hf Hf O O Hf O Hf O O O Hf O Hf Hf O O O O O O Hf Hf O O O Hf Hf O O Hf O Hf O O Hf O O O Hf O O O O Hf Hf O Hf O O O Hf O O O O Hf Hf O Mg Mg Mg Ti Ti O O O O Ti O Ti O O Mg O O O O", "tags": "10001001100001100100101100100110101011111001100111110011100001001111001122121112221222121112211211212121222122111212121122221221111222112111212111111111111111111111", "positions_angstrom": [[6.53, 8.962, 9.729], [10.329, 9.98, 5.278], [3.38, 1.358, 5.982], [6.757, 5.049, 8.175], [0.747, 9.267, 9.74], [6.169, 8.656, 5.478], [4.841, 9.188, 7.661], [3.864, 8.84, 11.65], [2.837, 1.654, 12.843], [3.032, 5.545, 5.053], [8.821, 7.913, 5.354], [7.364, 7.682, 6.022], [7.902, 3.769, 6.206], [8.916, 7.445, 9.697], [3.244, 1.894, 10.201], [0.332, 0.782, 6.097], [10.494, 8.426, 7.387], [4.254, 2.013, 8.958], [10.331, 9.633, 8.476], [9.469, 2.91, 8.203], [9.338, 2.472, 10.904], [4.723, 3.605, 8.803], [5.693, 5.225, 10.73], [5.403, 0.858, 9.17], [10.488, 4.592, 6.498], [1.016, 7.548, 5.088], [8.758, 3.297, 9.632], [3.54, 8.05, 5.716], [9.413, 3.357, 6.642], [4.26, 5.728, 11.526], [9.896, 8.996, 14.916], [0.295, 0.471, 7.7], [1.54, 3.494, 11.298], [10.304, 8.426, 5.756], [4.427, 7.322, 11.817], [1.853, 0.997, 5.661], [0.958, 9.666, 11.289], [8.911, 4.876, 9.993], [2.178, 1.995, 11.413], [8.753, 5.88, 14.448], [1.542, 4.909, 10.498], [9.912, 2.078, 5.774], [6.963, 6.157, 5.718], [7.139, 3.094, 9.703], [1.021, 4.623, 8.996], [3.625, 4.202, 5.82], [1.872, 6.428, 7.219], [2.26, 8.916, 11.911], [7.896, 8.487, 9.012], [4.009, 9.307, 10.107], [6.065, 4.274, 9.412], [8.851, 1.557, 13.442], [3.558, 1.579, 7.588], [3.666, 2.724, 5.13], [10.019, 3.93, 13.035], [5.214, 9.733, 9.139], [4.612, 9.908, 12.614], [4.324, 0.111, 5.514], [2.386, 6.914, 5.735], [5.187, 4.408, 6.187], [7.48, 7.823, 7.621], [9.396, 6.256, 10.673], [4.714, 9.126, 6.059], [2.556, 3.998, 7.043], [8.679, 6.587, 12.062], [8.942, 2.838, 12.447], [10.012, 4.868, 14.34], [3.028, 5.533, 10.487], [6.7, 4.818, 6.564], [1.29, 4.928, 7.455], [6.268, 0.439, 14.799], [8.773, 9.839, 8.847], [6.557, 6.088, 22.715], [1.307, 8.842, 20.954], [2.796, 3.752, 17.449], [1.299, 6.114, 20.763], [3.292, 7.47, 18.212], [2.941, 4.717, 15.502], [3.286, 10.461, 15.118], [4.811, 8.844, 20.943], [4.81, 0.869, 20.758], [6.558, 0.838, 22.71], [8.25, 5.144, 17.236], [3.055, 6.089, 22.709], [10.06, 9.962, 21.252], [8.305, 2.125, 22.347], [6.355, 4.773, 19.151], [8.306, 7.374, 22.345], [1.428, 0.887, 18.609], [3.234, 1.966, 18.381], [10.136, 3.937, 15.645], [4.807, 2.127, 22.341], [4.806, 3.592, 20.952], [4.784, 0.609, 18.651], [6.856, 3.747, 15.421], [10.057, 8.527, 22.779], [6.075, 5.831, 14.084], [8.128, 0.858, 18.613], [6.555, 8.529, 22.766], [5.063, 6.425, 18.653], [4.807, 7.379, 22.336], [8.576, 7.556, 16.872], [6.555, 3.279, 22.776], [6.3, 1.789, 17.986], [1.303, 3.59, 20.952], [10.054, 6.085, 22.715], [8.313, 8.839, 20.954], [9.978, 8.968, 16.882], [10.052, 4.709, 21.245], [10.054, 3.277, 22.772], [6.67, 7.452, 18.855], [10.063, 5.033, 19.087], [8.49, 6.587, 18.677], [3.054, 4.71, 21.245], [10.017, 10.527, 18.975], [3.06, 8.528, 22.766], [4.834, 4.323, 14.663], [10.06, 0.836, 22.724], [2.966, 9.047, 16.515], [3.1, 4.954, 19.032], [3.054, 3.278, 22.772], [3.06, 9.961, 21.241], [8.312, 0.863, 20.767], [4.808, 6.114, 20.759], [10.218, 7.712, 18.813], [1.305, 2.125, 22.344], [3.061, 0.837, 22.708], [5.612, 5.775, 16.819], [4.045, 4.841, 12.828], [6.575, 10.19, 19.217], [6.591, 3.706, 17.379], [6.557, 4.71, 21.246], [8.303, 3.586, 20.952], [1.304, 7.376, 22.343], [0.902, 2.72, 17.814], [4.869, 9.753, 17.122], [8.304, 6.113, 20.763], [1.438, 6.622, 18.638], [4.634, 3.442, 16.76], [2.993, 10.095, 19.126], [1.302, 0.867, 20.763], [1.294, 10.222, 17.003], [6.564, 9.962, 21.241], [7.201, 6.371, 15.661], [6.606, 8.253, 15.278], [9.75, 10.422, 13.636], [6.982, 2.204, 14.139], [9.854, 7.568, 13.409], [6.524, 9.797, 16.076], [9.943, 3.945, 17.482], [1.258, 5.281, 17.172], [8.242, 10.282, 16.91], [1.059, 0.803, 11.305], [0.493, 6.068, 11.007], [4.16, 0.777, 13.776], [0.687, 6.045, 14.178], [1.965, 6.294, 15.508], [1.21, 7.698, 16.719], [10.238, 9.202, 12.24], [7.225, 5.416, 12.594], [7.486, 3.501, 12.604], [8.641, 2.71, 17.924], [5.002, 2.459, 13.979], [3.186, 7.551, 15.196]]}, "run_times": ["melt and quench of 2 cells with the learned potential PET-MAD, 64 runs (164 atoms): 3,174 to 5,339 s each on 4 vCPUs (AMD EPYC, Intel Xeon).", "r²SCAN relaxation, 128 runs (164 atoms): 105 to 850 s each on 16 vCPUs (AMD EPYC, Intel Xeon).", "HSE06 single point, 4 runs (164 atoms): 424 to 1,184 s each on 16 vCPUs (AMD EPYC, Intel Xeon)."]}